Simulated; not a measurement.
{"film": "amorphous Y₂O₃", "guest": "Ag", "charge": "0", "method": "Plane-wave PAW DFT in our DFT code, at Γ, in fixed periodic cells with one added atom of the guest. Many starts were proposed by a learned potential, and r²SCAN found every structure here, with a cutoff of 330 eV, coarse grids and a held total spin. Energies are single points at those structures, with a free spin and the program's search for lower electronic states, in r²SCAN, r²SCAN+rVV10 and PBEsol at 570 eV, and in HSE06 and DD-PBE0 at 510 eV. (The cutoffs are smooth, and the program's warnings quote their upper ends, 10% higher.) Another method may prefer another site, spin or path than r²SCAN's. DD-PBE0 is PBE0 with 1/ε∞ of exact exchange, here 0.26. A full shell with a wide gap was tested for a magnetic state only in r²SCAN. There is no spin–orbit coupling, and no thermal or zero-point term. A cell's highest filled and lowest empty Kohn–Sham levels are given where they lie at the guest, shifted for its images, which can put them outside the gap.", "cells": "The film is modelled by 6 periodic cells, with no surface, which were chosen from 12 for a low energy and a wide gap. First the learned potential PET-MAD-S 1.6 quenched them from the melt at a median rate of about 600 K/ps, with springs to keep hot anions from pairing. r²SCAN, in an earlier build of our DFT code, then aged each by keeping whichever of over 100 local disturbances lowered it, and r²SCAN+rVV10 relaxed it to zero stress. This record uses 1 of them. Cell 1 is left out, as its film partly crystallised during the searches.", "check_against_measurements": "This film and charge haven't been checked. In the method's main check, which it missed, singly charged ions' barriers in SiO₂ and As₂Se₃ were about a quarter too low. Six looser comparisons were from 56% too low to 31% too high, and four disputed or doubtful measurements were missed by factors of 2 to 9.", "known_errors": "Cells' barriers scatter by a median 21% of their mean. A missed chain leaves a barrier too high, and a missed site too low. Searched twice as hard from another seed, 11 barriers under 2.8 eV moved by a mean of 7% (37% at worst). Higher ones are usually too high: 11 moved by a mean of 12% (39% at worst), mostly downwards. The RPA, at r²SCAN's structures, differed from 113 full shells' barriers by a mean of 4%, and VASP's r²SCAN from 14 barriers by 1%. In cells four times as large, 9 barriers at charge +1 moved by a mean of 1.4%, and 3 other saddles weren't found again. Real films have rarer and deeper traps, and other defects, than a few small cells do.", "film_alone": {"atoms_in_a_cell": {"O": 63, "Y": 42}, "density_g_per_cm3": 5.19, "r²SCAN_permittivity_at_Γ_as_a_median_of_three_cells": {"static": 17.87, "optical": 3.85}, "gap_at_Γ_eV": {"r²SCAN": 4.22, "r²SCAN+rVV10": 4.15, "PBEsol": 3.64, "HSE06": 5.21, "DD-PBE0": 6.03}}, "definitions": "A cell's barrier is the highest top on the lowest chain of hops found that takes the guest from its lowest site to a site at least 10 Å away, and counts from the lowest site. The search, in r²SCAN, pulled the guest from the low sites in many directions, ran elastic bands between some of them, converged the saddles that mattered, and relaxed to both sides of each. The other methods were run only at the first site and r²SCAN's one or two highest tops, so they can miss their own highest. It's that atom's own barrier, with no field and no other defect. The charge is the whole cell's, and the barrier has no correction for its images. The film's strain energy is that of its atoms as they stand, with the guest taken away, over the untouched film. Its lasting change compares the last site with the first, each emptied and relaxed. Two of the film's atoms count as bonded up to 0.33 Å over their covalent radii's sum, unless both are Si, Ge, B or P and they share two or more N, O or C neighbours. A bond is listed as broken or made only if their distance also changes by over 0.5 Å, and a metal's contacts with metals, Si or Ge aren't listed.", "this_charge's_mean_energy_over_the_stablest_at_mid-gap_eV": {"r²SCAN": 1.06, "HSE06": 1.29}, "mean_barrier_eV": {"r²SCAN": 2.14, "r²SCAN+rVV10": 2.13, "PBEsol": 2.09, "HSE06": 2.29, "DD-PBE0": 2.3}, "methods_spread_percent_of_r²SCAN's": 10, "rates": {"about": "log₁₀ of the rate a second of such a move, from each method's mean barrier, with an assumed prefactor of 10¹³ a second, no field, and the film and the charge unchanged. An error of 0.2 eV is 1.5 powers of ten at 400 °C.", "100 °C": {"r²SCAN": -15.9, "r²SCAN+rVV10": -15.8, "PBEsol": -15.2, "HSE06": -17.9, "DD-PBE0": -18.1, "r²SCAN's_slowest_and_fastest_cells": [-15.9, -15.9]}, "400 °C": {"r²SCAN": -3.0, "r²SCAN+rVV10": -2.9, "PBEsol": -2.6, "HSE06": -4.1, "DD-PBE0": -4.2, "r²SCAN's_slowest_and_fastest_cells": [-3.0, -3.0]}}, "by_cell": {"cell 2": {"search": "4 paths that a learned potential proposed, 333 pulls and 19 bands met 110 sites and 25 converged saddles, in 13,685 force calls, of which the last 3,884 gained little or nothing.", "barrier_eV": {"r²SCAN": 2.14, "r²SCAN+rVV10": 2.13, "PBEsol": 2.09, "HSE06": 2.29, "DD-PBE0": 2.3}, "r²SCAN": {"lowest_site": {"film's_bonds_changed": {"broken": {"Y–O": 4}, "made": {"Y–O": 4}}, "neighbours_Å": "O 2.27, O 2.38, Y 2.96, Y 2.96, Y 3.34", "guest's_Bader_charge_e": -0.07, "cell's_moment_μB": 1.0, "guest's_Hirshfeld_moment_μB": 0.35, "highest_filled_level": {"over_the_film's_valence_edge_eV": 2.24, "share_on_the_guest": 0.41}, "lowest_empty_level": {"over_the_film's_valence_edge_eV": 3.23, "share_on_the_guest": 0.38}, "film's_strain_energy_eV": 0.41, "atoms_within_3.6_Å_of_the_guest_xyz": "O -0.37 -1.28 -1.84; O -0.28 -2.01 1.24; O -2.21 1.77 -0.76; O -0.88 1.14 2.57; Y 2.13 2.05 -0.16; Y 0.84 -0.61 2.77; Y -1.55 0.41 -2.60; O -2.90 -1.05 0.37; Y -1.54 -2.68 -0.63; O 2.96 0.28 -1.34; O 2.65 0.93 1.68; Y -2.85 1.09 1.36; Y 1.73 -1.52 -2.50; O 0.49 3.33 0.49"}, "highest_top": {"distance_from_the_lowest_site_Å": 2.3, "film's_bonds_changed_since_then": {"broken": {"Y–O": 8}, "made": {"Y–O": 9}}, "neighbours_Å": "O 2.29, O 2.30, O 2.66, O 2.68, Y 2.69, Y 2.75", "guest's_Bader_charge_e": -0.04, "cell's_moment_μB": 1.0, "guest's_Hirshfeld_moment_μB": 0.32, "highest_filled_level": {"over_the_film's_valence_edge_eV": 2.26, "share_on_the_guest": 0.37}, "lowest_empty_level": {"over_the_film's_valence_edge_eV": 3.18, "share_on_the_guest": 0.34}, "film's_strain_energy_eV": 2.49, "atoms_within_3.6_Å_of_the_guest_xyz": "O 2.17 -0.54 0.49; O 0.68 2.19 -0.23; O 0.29 -1.39 -2.25; O -1.03 -0.89 2.30; Y -2.52 -0.67 0.62; Y 2.19 0.84 -1.44; Y 1.04 -2.01 1.96; Y -1.36 2.58 -1.00"}, "hops": [{"top_eV": 2.14, "neighbours_at_the_top_Å": "O 2.29, O 2.30, O 2.66, O 2.68, Y 2.69, Y 2.75", "next_site_eV": 0.83, "neighbours_there_Å": "O 2.29, O 2.33, O 2.63, Y 2.78, Y 2.92, Y 3.73", "guest_moves_Å": 5.3, "film's_largest_move_Å": 1.1, "lesser_sites_passed": 4}, {"top_eV": 1.37, "top_is": "the highest point of a pull or a band, as no saddle converged", "neighbours_at_the_top_Å": "O 2.23, O 2.27, O 2.64, Y 2.89, Y 2.91, Y 2.92, Y 2.94", "next_site_eV": 0.32, "neighbours_there_Å": "O 2.29, O 2.44, O 2.63, Y 3.01, Y 3.06, Y 3.10", "guest_moves_Å": 1.4, "film's_largest_move_Å": 1.3}, {"top_eV": 2.01, "neighbours_at_the_top_Å": "O 2.24, O 2.29, O 2.43, Y 2.79, Y 2.84, Y 2.87, Y 2.90", "next_site_eV": 1.47, "neighbours_there_Å": "O 2.23, O 2.25, Y 2.80, Y 2.90", "guest_moves_Å": 5.9, "film's_largest_move_Å": 1.3, "lesser_sites_passed": 2}], "film's_bonds_changed_at_the_end": {"broken": {"Y–O": 9}, "made": {"Y–O": 11}}, "lasting_change_in_the_film_eV": 0.11}}}, "doubts": ["Some of these results are doubtful; see the notes after them."], "notes_on_the_results": {"doubts": ["At the highest top in cell 2, the program questions the state or energy in r²SCAN, r²SCAN+rVV10, PBEsol, HSE06 and DD-PBE0 (unconfirmed_state)."]}, "run_times": ["further relaxations at one charge, in r²SCAN at the searches' cutoff, in our DFT code (106 atoms): 103 s on one H100.", "a stretch of the search for hops, in r²SCAN at the searches' cutoff, in our DFT code, 3 runs (106 atoms): 557 to 1,069 s each on one H100.", "searches for saddles and their ends with a learned potential, and not DFT, 2 runs (106 atoms): 425 to 643 s each on one shared H100.", "saddles from proposed paths, in r²SCAN at the searches' cutoff, in our DFT code (106 atoms): 141 s on one H100.", "bands that could complete a lower chain, in r²SCAN at the searches' cutoff, in our DFT code (106 atoms): 49 s on one H100.", "single points in r²SCAN, with the search for lower states, in our DFT code, 3 runs (105 to 106 atoms): 166 to 910 s each on 8 vCPUs (AMD EPYC 9755).", "single points in r²SCAN, then r²SCAN+rVV10, then PBEsol, with the search for lower states, in our DFT code, 3 runs (106 atoms): 317 to 756 s each on 8 vCPUs (AMD EPYC 9755).", "single points in HSE06, then DD-PBE0, with the search for lower states, in our DFT code, 3 runs (106 atoms): 27 to 65 s each on one H100.", "relaxations of the film with the guest taken out, in r²SCAN at the searches' cutoff, in our DFT code (105 atoms): 333 s on 4 vCPUs (AMD EPYC 9755)."]}